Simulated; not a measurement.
{"formula": "ZnS", "space_group": "P6_3mc", "property": "point defect", "of": {"defect": "Fe on Zn's site", "site": ["Zn", "2b", "1/3", "2/3", 0.8332]}, "method": {"name": "r²SCAN supercell at one k-point, searched from several starting structures in PBEsol, corrected for its size, and set against HSE06's band edges, with the energies of the states that are stable or nearly so from a larger supercell of 192 atoms", "program": "VASP 6.6.1, with our DFT code for the band edges and the permittivity, and pydefect 0.10.1 for the correction", "known_error": "Twenty-nine levels of Ti to Cu, nearly all in tetrahedral semiconductors, were 0.2 eV from measured ones on average, but both in gaps of over 3.5 eV were 0.8 too high; formation energies were 0.5 eV off for Schottky and Frenkel pairs, nearly all in halides, and a like calculation of neutral oxygen vacancies was 0.8 eV off; those tests had no larger supercell."}, "notes": ["An electron that might trap itself beside it wasn't sought. Only the nearest neighbours are listed, so longer bonds may be left out. An element's sites are numbered in the order in which the structure lists them. HSE06 often makes so wide a gap too narrow, by a few tenths of an eV or, in the widest, by over 2 eV, so levels may lie further from one edge or both than is given, and one just inside the true gap may be missed. The edges' error also passes into the formation energies of charged states, and of those with a shallow or localised carrier.", "The remaining notes are on the crystal's structure and ground state.", "The gap in r²SCAN is typically 20 to 30% too narrow, by our tests."], "caution": "Some of these results are doubtful; see the notes after them.", "structure": {"cell": {"a": 3.81, "c": 18.689}, "sites": [["Zn", "2a", 0, 0, 0], ["Zn", "2b", "1/3", "2/3", 0.1668], ["Zn", "2b", "1/3", "2/3", 0.8332], ["S", "2a", 0, 0, 0.1251], ["S", "2b", "1/3", "2/3", 0.2916], ["S", "2b", "1/3", "2/3", 0.9581]], "relaxed_in": "r²SCAN", "starting_structure": "a calculated one from the Materials Project"}, "values": {"host_band_gap_eV": 3.39, "stable_charges": [1, 0, -1], "further_charges_may_be_stable": true, "transition_levels": [{"charges": "+1/0", "above_valence_band_eV": 1.1, "below_conduction_band_eV": 2.29}, {"charges": "0/-1", "above_valence_band_eV": 2.85, "below_conduction_band_eV": 0.54}], "formation_energy_with_fermi_level_at_valence_band_top_eV": {"+1": -0.85, "0": 0.26, "-1": 3.11}, "formation_energy_with_fermi_level_in_mid_gap_eV": 0.26, "growth_for_these_energies": {"favours_the_defect": "most", "chemical_potentials_from_elements_at_0_K_eV": {"Fe": 0.0, "Zn": -0.86}, "in_equilibrium_with": ["solid FeS from the Materials Project"]}, "unpaired_electrons": {"+1": 5, "0": 4, "-1": 3}, "capture_of_a_carrier": {"charge_before": 1, "captures": "electron", "zero_phonon_line_eV": 2.29, "relaxation_energy_eV": 0.26, "mean_phonon_energy_meV": 35, "huang_rhys_factor": 7.2, "classical_barrier_to_nonradiative_capture_eV": 4.03, "emission_peak_if_radiative_eV": 2.03, "emission_width_at_300_K_eV": 0.29}}, "measured": ["Measured on ZnS (phase not stated): defect level above the valence band 1.75 eV (for Fe, single donor (0/+)).", "Measured on ZnS (phase not stated): defect level above the valence band 2.01 eV (for Fe, donor (0/+), substitutional on cation site)."], "ground_state": {"method": "r²SCAN", "program": "our DFT code", "energy_above_hull_meV_per_atom": 0, "magnetic_order": "none"}, "notes_on_the_results": {"notes": ["Charges from +2 to −2 were calculated, in a supercell of 84 atoms whose images lie 10.1 Å apart. There, at one mean-value k-point, away from Γ, VASP relaxed 88 defect structures with PBEsol, and then, with r²SCAN, the best at each charge that the defect held. A relaxation stops, often at its first step in the second functional, once it is predicted to gain under 4 meV more in the first or 8 meV in the second, and that gain is counted. One that runs out of steps may have up to 50 meV left. The size correction (after Kumagai and Oba) uses a static permittivity of 8.4 to 8.6 by axis. Each of three sites of Zn had its own search through the charges. The numbers here are for the site Zn3, on which the defect costs least in r²SCAN, to within 0.1 eV, in mid-gap.", "Aligned by the mean electrostatic potential, HSE06's valence-band top lies 0.46 eV below r²SCAN's, and its conduction-band bottom 0.20 eV above r²SCAN's, whose gap is 2.73 eV with the supercell's settings. Unless it is said below, a deep level stays put while those edges move, so its depth changes by that edge's shift.", "With r²SCAN, VASP also relaxed the states that are stable or nearly so in a larger supercell, of 192 atoms whose images lie 15.2 Å apart, and corrected them likewise. That changed their energies by −0.01 eV at +1, −0.01 eV at 0 and −0.02 eV at −1. The results include those changes, while the structures, the relaxation that follows a capture and any other state's energy are the first cell's. Counting from the valence-band top, the first cell alone gave (+1/0) at 1.10 eV; (0/−1) at 2.87 eV.", "At a charge of 0, with four unpaired electrons and 93% of the atoms' spin on one Fe, it has 4 S at 2.35 Å, where Zn had 4 S at 2.33 Å. At a charge of −1, with three unpaired electrons and 98% of the atoms' spin on one Fe, it has 4 S at 2.32 Å, where Zn had 4 S at 2.33 Å. At a charge of +1, with five unpaired electrons and 83% of the atoms' spin on one Fe, it has 4 S at 2.30 Å, where Zn had 4 S at 2.33 Å.", "At a charge of +1 the defect can capture an electron from the conduction-band bottom, which frees 2.29 eV. The atoms then move, by 1.6 amu^½ Å in mass-weighted distance, and give 0.26 eV to phonons, so the emission peaks at 2.03 eV. Of that relaxation, 0.09 eV is the correction for the cell's size, mostly for the ions' polarisation beyond it. The motion and its forces are only those within the cell. By the forces that set off that motion, the phonons' mean energy is 35 meV, and so the Huang–Rhys factor is 7.2. That makes the band 0.22 eV wide at half its height in the cold, and 0.29 eV at 300 K. The two states' parabolas cross 4.0 eV up, which is the classical barrier to capture without light. Any error in HSE06's gap passes into these energies. Stiff modes rule the phonons' mean energy, so the Huang–Rhys factor is a lower bound. This isn't the light of a transition within Fe's own d or f shells, which wasn't calculated. In our tests in GaN, this method's emission peaks were 0.15 to 0.9 eV too low.", "Where Fe has a partly filled d or f shell, its levels are less sure, since r²SCAN misplaces such a shell. At a charge of +2 a state with four unpaired electrons lay lowest in PBEsol, but had some of its charge in a band. So the one that was kept, with no unpaired electrons, may be an excited state, and that charge more stable than it seems.", "The levels on the other sites are only for information, and are from r²SCAN's energies in the first supercell, counted from HSE06's valence-band top. On Zn2 it costs as much in mid-gap, and has (+1/0) at 1.11 eV; (0/−1) at 2.89 eV. On Zn1 it costs 0.01 eV less in mid-gap, and has (+1/0) at 1.10 eV; (0/−1) at 2.91 eV.", "With the Fermi level at the valence-band top, the formation energy is 0.52 eV at a charge of +2 and 9.22 eV at −2. By these runs those charges are never stable, and in a larger cell the defect may not keep them.", "With the Fermi level less than 0.85 eV above the valence-band top, or less than 0.28 eV below the conduction-band bottom, its energy is below zero, so it would form until it had pushed the Fermi level back.", "Another form of this crystal is 1 meV per atom lower, so this one may be unstable to a distortion that this supercell can't hold."]}, "run_times": {"this_property": ["Our DFT code, r²SCAN single point (12 atoms, 72 k-points): 22 s on 4 vCPUs (Intel Xeon).", "Our DFT code, HSE06 single point (12 atoms, 72 k-points): 31 s on 16 vCPUs (AMD EPYC).", "Our DFT code, r²SCAN single point with band energies (12 atoms, 128 k-points, bands at 4 k-points): 31 s on 4 vCPUs (Intel Xeon).", "Our DFT code, r²SCAN DFPT Γ-point phonons, permittivity and Born charges with their ground state (12 atoms, 98 k-points, further k-points of its own for the field's response): 44 s on 16 vCPUs (AMD EPYC).", "pydefect, finite-size charge corrections, 95 runs: 2 to 4 s each on 4 vCPUs, summing to 3.6 min.", "Its runs, timed or not, include those on the perfect crystal, and any on an element, but not those behind its hull of competing phases."]}}